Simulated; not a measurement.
{"material": "amorphous Hf₀.₉Ta₀.₁O₁.₄₉N₀.₃₇ on GaN", "family": "amorphous insulators on GaN and silicon carbide", "design": {"channel": "GaN", "host": "Hf", "guest": "Ta", "share": 0.1, "nitrogen": 0.2}, "what": "one periodic stack of amorphous Hf₀.₉Ta₀.₁O₁.₄₉N₀.₃₇ and GaN(0001), with two interfaces", "formula": "Ga120Hf34Ta4H18N136O63", "method": "Quenched from the melt with the learned potential PET-MAD, and partly relaxed in r²SCAN with the channel's inner planes held. The barriers use this stack's line-up, HSE06 edges for the channel, and dielectric-dependent PBE0 edges for the vibrating glass. The channel is two mirrored halves, whose backs are capped with hydrogen and face each other across a gap.", "check_against_measurements": {"summary": "Barriers for holes were compared with 18 photoemission values from three groups, mostly of simple oxides on GaN. A change of insulator within one group's values was 0.63 eV off, against 1.03 eV for predicting no change, but among the metal oxides alone it was hardly better than predicting no change. Barriers for electrons failed the same check (1.6 eV off, no better than no change), and oxynitrides, the interface's own dipole and the other properties are unchecked.", "properties": {"barrier for holes": {"bar": "missed, with an error in a change of 0.63 eV, where 0.5 was allowed and predicting no change gives 1.03", "least_change_taken_as_resolved": "0.65 eV"}}, "failed": {"barrier for electrons": "an error in a change of 1.63 eV, against a bar of 0.50 and 1.60 for predicting no change"}}, "known_limit": "Against 12 measured cases on GaN and SiC, ten of this method's conduction edges were within about 0.8 eV, as often high as low. MgO's was about 3 eV too low, and that of an oxide of Al and Ti 1.5 eV too high. So a change in the barrier for electrons between insulators was no better than predicting none.", "caveats": ["By our own rule, a cell is partly crystallised if its cations' strongest Bragg peak is over half a perfect crystal's. Glassy ones have 0.15 to 0.4 of it, and some lie between.", "The hybrid's gaps of these glasses can miss those of real films by about 2 eV either way. Silica's is 9.9 eV against a measured 8.9 (Afanas'ev and Stesmans, 2000), and MgO's barriers on GaN are 2.3 eV for holes and 0.1 for electrons, against a measured 1.2 and 2.8 (Supardan and colleagues, 2019)."], "against_photoemission": "This very pair wasn't compared. In the check's HfO₂ on GaN, the barrier for holes is 0.31 eV above the median of 2 series of measurements (whose values span 1.3 eV). Nitrogen moves the valence edge, and this design may miss by another amount.", "quench_ps": 13.8, "partly_crystallised": false, "strongest_bragg_peak_of_the_cations": 0.329, "barriers_ev": {"electrons": 0.891, "holes": 0.535}, "r2scan_gap_at_one_k_point_ev": 2.43, "largest_force_left_ev_angstrom": 0.127, "structure_from_learned_potential": {"lattice_angstrom": [[9.567, 5.524, 0.0], [-9.567, 5.524, 0.0], [0.0, 0.0, 47.218]], "sites_fractional": [["Ga", 0.9899, 0.4957, 0.5933], ["Ga", 0.1613, 0.8306, 0.5922], ["Ga", 0.9984, 0.0023, 0.5954], ["Ga", 0.1619, 0.3381, 0.5939], ["Ga", 0.3277, 0.667, 0.5946], ["Ga", 0.3287, 0.165, 0.5905], ["Ga", 0.4977, 0.5036, 0.5945], ["Ga", 0.6651, 0.8324, 0.5926], ["Ga", 0.4986, 0.9951, 0.5973], ["Ga", 0.6569, 0.3315, 0.5951], ["Ga", 0.8286, 0.6663, 0.5941], ["Ga", 0.829, 0.1632, 0.5959], ["N", 0.1581, 0.663, 0.5801], ["N", 0.3324, 0.9968, 0.5807], ["N", 0.163, 0.17, 0.5806], ["N", 0.3301, 0.5013, 0.5808], ["N", 0.4964, 0.8312, 0.5809], ["N", 0.4955, 0.3344, 0.5801], ["N", 0.6648, 0.6666, 0.5798], ["N", 0.832, 0.0004, 0.5806], ["N", 0.6616, 0.165, 0.5821], ["N", 0.8243, 0.4979, 0.5809], ["N", 0.9955, 0.8346, 0.5809], ["N", 0.9921, 0.3303, 0.5802], ["Ga", 0.1657, 0.6658, 0.539], ["Ga", 0.3343, 0.9991, 0.5392], ["Ga", 0.1654, 0.1672, 0.5391], ["Ga", 0.3331, 0.5002, 0.5395], ["Ga", 0.4993, 0.8333, 0.5395], ["Ga", 0.5006, 0.3344, 0.539], ["Ga", 0.6665, 0.6666, 0.5389], ["Ga", 0.8336, 0.0006, 0.5394], ["Ga", 0.666, 0.1662, 0.5403], ["Ga", 0.8319, 0.4996, 0.5393], ["Ga", 0.999, 0.8338, 0.5393], ["Ga", 0.9986, 0.3325, 0.5392], ["N", 0.0, 0.5, 0.5257], ["N", 0.1667, 0.8333, 0.5257], ["N", 0.0, 0.0, 0.5257], ["N", 0.1667, 0.3333, 0.5257], ["N", 0.3333, 0.6667, 0.5257], ["N", 0.3333, 0.1667, 0.5257], ["N", 0.5, 0.5, 0.5257], ["N", 0.6667, 0.8333, 0.5257], ["N", 0.5, 0.0, 0.5257], ["N", 0.6667, 0.3333, 0.5257], ["N", 0.8333, 0.6667, 0.5257], ["N", 0.8333, 0.1667, 0.5257], ["Ga", 0.0, 0.5, 0.4842], ["Ga", 0.1667, 0.8333, 0.4842], ["Ga", 0.0, 0.0, 0.4842], ["Ga", 0.1667, 0.3333, 0.4842], ["Ga", 0.3333, 0.6667, 0.4842], ["Ga", 0.3333, 0.1667, 0.4842], ["Ga", 0.5, 0.5, 0.4842], ["Ga", 0.6667, 0.8333, 0.4842], ["Ga", 0.5, 0.0, 0.4842], ["Ga", 0.6667, 0.3333, 0.4842], ["Ga", 0.8333, 0.6667, 0.4842], ["Ga", 0.8333, 0.1667, 0.4842], ["N", 0.1667, 0.6667, 0.4706], ["N", 0.3333, 1.0, 0.4706], ["N", 0.1667, 0.1667, 0.4706], ["N", 0.3333, 0.5, 0.4706], ["N", 0.5, 0.8333, 0.4706], ["N", 0.5, 0.3333, 0.4706], ["N", 0.6667, 0.6667, 0.4706], ["N", 0.8333, 1.0, 0.4706], ["N", 0.6667, 0.1667, 0.4706], ["N", 0.8333, 0.5, 0.4706], ["N", 0.0, 0.8333, 0.4706], ["N", 1.0, 0.3333, 0.4706], ["Ga", 0.1667, 0.6667, 0.4292], ["Ga", 0.3333, 1.0, 0.4292], ["Ga", 0.1667, 0.1667, 0.4292], ["Ga", 0.3333, 0.5, 0.4292], ["Ga", 0.5, 0.8333, 0.4292], ["Ga", 0.5, 0.3333, 0.4292], ["Ga", 0.6667, 0.6667, 0.4292], ["Ga", 0.8333, 1.0, 0.4292], ["Ga", 0.6667, 0.1667, 0.4292], ["Ga", 0.8333, 0.5, 0.4292], ["Ga", 0.0, 0.8333, 0.4292], ["Ga", 1.0, 0.3333, 0.4292], ["N", 0.0, 0.5, 0.4156], ["N", 0.1667, 0.8333, 0.4156], ["N", 0.0, 0.0, 0.4156], ["N", 0.1667, 0.3333, 0.4156], ["N", 0.3333, 0.6667, 0.4156], ["N", 0.3333, 0.1667, 0.4156], ["N", 0.5, 0.5, 0.4156], ["N", 0.6667, 0.8333, 0.4156], ["N", 0.5, 0.0, 0.4156], ["N", 0.6667, 0.3333, 0.4156], ["N", 0.8333, 0.6667, 0.4156], ["N", 0.8333, 0.1667, 0.4156], ["Ga", 0.0, 0.5, 0.3742], ["Ga", 0.1667, 0.8333, 0.3742], ["Ga", 0.0, 0.0, 0.3742], ["Ga", 0.1667, 0.3333, 0.3742], ["Ga", 0.3333, 0.6667, 0.3742], ["Ga", 0.3333, 0.1667, 0.3742], ["Ga", 0.5, 0.5, 0.3742], ["Ga", 0.6667, 0.8333, 0.3742], ["Ga", 0.5, 0.0, 0.3742], ["Ga", 0.6667, 0.3333, 0.3742], ["Ga", 0.8333, 0.6667, 0.3742], ["Ga", 0.8333, 0.1667, 0.3742], ["N", 0.1667, 0.6667, 0.3606], ["N", 0.3333, 1.0, 0.3606], ["N", 0.1667, 0.1667, 0.3606], ["N", 0.3333, 0.5, 0.3606], ["N", 0.5, 0.8333, 0.3606], ["N", 0.5, 0.3333, 0.3606], ["N", 0.6667, 0.6667, 0.3606], ["N", 0.8333, 1.0, 0.3606], ["N", 0.6667, 0.1667, 0.3606], ["N", 0.8333, 0.5, 0.3606], ["N", 0.0, 0.8333, 0.3606], ["N", 1.0, 0.3333, 0.3606], ["H", 0.3333, 1.0, 0.339], ["H", 0.1667, 0.1667, 0.339], ["H", 0.3333, 0.5, 0.339], ["H", 0.5, 0.8333, 0.339], ["H", 0.6667, 0.6667, 0.339], ["H", 0.6667, 0.1667, 0.339], ["H", 0.8333, 0.5, 0.339], ["H", 0.0, 0.8333, 0.339], ["H", 1.0, 0.3333, 0.339], ["Ga", 0.9988, 0.4994, 0.9991], ["Ga", 0.1663, 0.8325, 0.0002], ["Ga", 0.998, 0.0014, 0.9988], ["Ga", 0.1686, 0.3364, 0.9999], ["Ga", 0.3326, 0.6683, 0.9994], ["Ga", 0.3273, 0.1622, 0.0019], ["Ga", 0.4996, 0.5052, 0.0008], ["Ga", 0.6638, 0.8354, 0.0001], ["Ga", 0.5001, 0.0007, 0.9994], ["Ga", 0.6674, 0.3354, 0.0019], ["Ga", 0.8322, 0.6699, 0.0003], ["Ga", 0.8364, 0.1687, 0.0002], ["N", 0.1643, 0.6656, 0.0136], ["N", 0.3326, 0.9991, 0.0139], ["N", 0.1637, 0.1666, 0.0138], ["N", 0.3325, 0.5027, 0.0136], ["N", 0.4988, 0.8348, 0.0138], ["N", 0.4971, 0.3322, 0.0131], ["N", 0.6667, 0.6695, 0.0139], ["N", 0.8333, 0.0018, 0.0134], ["N", 0.6679, 0.1674, 0.013], ["N", 0.8318, 0.5029, 0.0138], ["N", 0.0007, 0.8364, 0.0133], ["N", 0.001, 0.3352, 0.0137], ["Ga", 0.1664, 0.6663, 0.0547], ["Ga", 0.3334, 0.9994, 0.0551], ["Ga", 0.1657, 0.1665, 0.055], ["Ga", 0.3329, 0.5006, 0.0549], ["Ga", 0.4998, 0.8333, 0.0548], ["Ga", 0.4996, 0.3333, 0.055], ["Ga", 0.6671, 0.6673, 0.0551], ["Ga", 0.8336, 0.0002, 0.0548], ["Ga", 0.6668, 0.1661, 0.0548], ["Ga", 0.8339, 0.501, 0.0551], ["Ga", 0.0004, 0.8341, 0.0547], ["Ga", 0.0003, 0.3339, 0.0548], ["N", 0.0, 0.5, 0.0686], ["N", 0.1667, 0.8333, 0.0686], ["N", 0.0, 0.0, 0.0686], ["N", 0.1667, 0.3333, 0.0686], ["N", 0.3333, 0.6667, 0.0686], ["N", 0.3333, 0.1667, 0.0686], ["N", 0.5, 0.5, 0.0686], ["N", 0.6667, 0.8333, 0.0686], ["N", 0.5, 0.0, 0.0686], ["N", 0.6667, 0.3333, 0.0686], ["N", 0.8333, 0.6667, 0.0686], ["N", 0.8333, 0.1667, 0.0686], ["Ga", 0.0, 0.5, 0.11], ["Ga", 0.1667, 0.8333, 0.11], ["Ga", 0.0, 0.0, 0.11], ["Ga", 0.1667, 0.3333, 0.11], ["Ga", 0.3333, 0.6667, 0.11], ["Ga", 0.3333, 0.1667, 0.11], ["Ga", 0.5, 0.5, 0.11], ["Ga", 0.6667, 0.8333, 0.11], ["Ga", 0.5, 0.0, 0.11], ["Ga", 0.6667, 0.3333, 0.11], ["Ga", 0.8333, 0.6667, 0.11], ["Ga", 0.8333, 0.1667, 0.11], ["N", 0.1667, 0.6667, 0.1236], ["N", 0.3333, 1.0, 0.1236], ["N", 0.1667, 0.1667, 0.1236], ["N", 0.3333, 0.5, 0.1236], ["N", 0.5, 0.8333, 0.1236], ["N", 0.5, 0.3333, 0.1236], ["N", 0.6667, 0.6667, 0.1236], ["N", 0.8333, 1.0, 0.1236], ["N", 0.6667, 0.1667, 0.1236], ["N", 0.8333, 0.5, 0.1236], ["N", 0.0, 0.8333, 0.1236], ["N", 1.0, 0.3333, 0.1236], ["Ga", 0.1667, 0.6667, 0.165], ["Ga", 0.3333, 1.0, 0.165], ["Ga", 0.1667, 0.1667, 0.165], ["Ga", 0.3333, 0.5, 0.165], ["Ga", 0.5, 0.8333, 0.165], ["Ga", 0.5, 0.3333, 0.165], ["Ga", 0.6667, 0.6667, 0.165], ["Ga", 0.8333, 1.0, 0.165], ["Ga", 0.6667, 0.1667, 0.165], ["Ga", 0.8333, 0.5, 0.165], ["Ga", 0.0, 0.8333, 0.165], ["Ga", 1.0, 0.3333, 0.165], ["N", 0.0, 0.5, 0.1786], ["N", 0.1667, 0.8333, 0.1786], ["N", 0.0, 0.0, 0.1786], ["N", 0.1667, 0.3333, 0.1786], ["N", 0.3333, 0.6667, 0.1786], ["N", 0.3333, 0.1667, 0.1786], ["N", 0.5, 0.5, 0.1786], ["N", 0.6667, 0.8333, 0.1786], ["N", 0.5, 0.0, 0.1786], ["N", 0.6667, 0.3333, 0.1786], ["N", 0.8333, 0.6667, 0.1786], ["N", 0.8333, 0.1667, 0.1786], ["Ga", 0.0, 0.5, 0.22], ["Ga", 0.1667, 0.8333, 0.22], ["Ga", 0.0, 0.0, 0.22], ["Ga", 0.1667, 0.3333, 0.22], ["Ga", 0.3333, 0.6667, 0.22], ["Ga", 0.3333, 0.1667, 0.22], ["Ga", 0.5, 0.5, 0.22], ["Ga", 0.6667, 0.8333, 0.22], ["Ga", 0.5, 0.0, 0.22], ["Ga", 0.6667, 0.3333, 0.22], ["Ga", 0.8333, 0.6667, 0.22], ["Ga", 0.8333, 0.1667, 0.22], ["N", 0.1667, 0.6667, 0.2336], ["N", 0.3333, 1.0, 0.2336], ["N", 0.1667, 0.1667, 0.2336], ["N", 0.3333, 0.5, 0.2336], ["N", 0.5, 0.8333, 0.2336], ["N", 0.5, 0.3333, 0.2336], ["N", 0.6667, 0.6667, 0.2336], ["N", 0.8333, 1.0, 0.2336], ["N", 0.6667, 0.1667, 0.2336], ["N", 0.8333, 0.5, 0.2336], ["N", 0.0, 0.8333, 0.2336], ["N", 1.0, 0.3333, 0.2336], ["H", 0.3333, 1.0, 0.2552], ["H", 0.1667, 0.1667, 0.2552], ["H", 0.3333, 0.5, 0.2552], ["H", 0.5, 0.8333, 0.2552], ["H", 0.6667, 0.6667, 0.2552], ["H", 0.6667, 0.1667, 0.2552], ["H", 0.8333, 0.5, 0.2552], ["H", 0.0, 0.8333, 0.2552], ["H", 1.0, 0.3333, 0.2552], ["Hf", 0.1425, 0.52, 0.656], ["Ta", 0.329, 0.4247, 0.7015], ["O", 0.7451, 0.9527, 0.747], ["O", 0.5161, 0.4843, 0.6892], ["Hf", 0.8046, 0.8349, 0.9367], ["O", 0.2629, 0.5431, 0.6916], ["Ta", 0.3418, 0.4019, 0.779], ["Hf", 0.8032, 0.1466, 0.8793], ["Hf", 0.185, 0.9589, 0.7243], ["O", 0.7002, 0.6821, 0.9084], ["O", 0.3324, 0.6893, 0.961], ["O", 0.8741, 0.0451, 0.6858], ["O", 0.1329, 0.3541, 0.6329], ["O", 0.7083, 0.7053, 0.7408], ["O", 0.597, 0.0627, 0.793], ["O", 0.3202, 0.1586, 0.9609], ["Hf", 0.7927, 0.3042, 0.6558], ["O", 0.5057, 0.6057, 0.8424], ["O", 0.7181, 0.5229, 0.8522], ["O", 0.4835, 0.9941, 0.9607], ["O", 0.8605, 0.0191, 0.9065], ["O", 0.8324, 0.6776, 0.6342], ["O", 0.3367, 0.1582, 0.6303], ["N", 0.242, 0.2755, 0.677], ["Ta", 0.8687, 0.4986, 0.8329], ["O", 0.7779, 0.5707, 0.8001], ["Hf", 0.3577, 0.1633, 0.8805], ["O", 0.4711, 0.1481, 0.8495], ["Hf", 0.2579, 0.0994, 0.8174], ["O", 0.4593, 0.8007, 0.7655], ["N", 0.8473, 0.8222, 0.8513], ["O", 0.5256, 0.5714, 0.7801], ["O", 0.1547, 0.1406, 0.9078], ["Hf", 0.4984, 0.0023, 0.8327], ["Hf", 0.7559, 0.1273, 0.764], ["O", 0.1607, 0.4605, 0.8622], ["Hf", 0.0096, 0.3219, 0.8243], ["O", 0.6623, 0.0193, 0.8526], ["Hf", 0.576, 0.2139, 0.7142], ["N", 0.1741, 0.9974, 0.8582], ["O", 0.1619, 0.3222, 0.9612], ["Hf", 0.6892, 0.665, 0.8263], ["N", 0.8241, 0.1512, 0.6365], ["Hf", 0.7415, 0.5517, 0.7571], ["N", 0.218, 0.4069, 0.8081], ["O", 0.3075, 0.983, 0.9069], ["O", 0.3331, 0.9793, 0.8021], ["Hf", 0.1563, 0.9954, 0.9372], ["O", 0.6724, 0.8385, 0.9616], ["O", 0.2796, 0.3702, 0.7403], ["Hf", 0.4871, 0.3326, 0.9458], ["Hf", 0.0207, 0.1752, 0.658], ["Hf", 0.9302, 0.4559, 0.7134], ["N", 0.9693, 0.1389, 0.8515], ["Hf", 0.8248, 0.8869, 0.7121], ["O", 0.6747, 0.83, 0.6322], ["Hf", 0.0201, 0.1898, 0.9372], ["O", 0.1569, 0.842, 0.6321], ["O", 0.961, 0.4803, 0.6329], ["N", 0.997, 0.007, 0.9577], ["O", 0.0097, 0.9567, 0.7303], ["O", 0.6947, 0.1881, 0.9066], ["Hf", 0.8296, 0.6674, 0.8836], ["N", 0.0079, 0.6403, 0.8563], ["Hf", 0.0293, 0.4942, 0.8856], ["Hf", 0.3192, 0.4486, 0.846], ["O", 0.3428, 0.8431, 0.8534], ["O", 0.5011, 0.4948, 0.9623], ["Hf", 0.0031, 0.9977, 0.8775], ["O", 0.3133, 0.2708, 0.8513], ["O", 0.3758, 0.1011, 0.7369], ["O", 0.7561, 0.3933, 0.6929], ["O", 0.9759, 0.3471, 0.6805], ["O", 0.851, 0.755, 0.685], ["Hf", 0.183, 0.8286, 0.874], ["O", 0.1605, 0.6837, 0.9076], ["N", 0.1702, 0.8354, 0.9589], ["O", 0.473, 0.3247, 0.9052], ["O", 0.8491, 0.6967, 0.9602], ["O", 0.0685, 0.0208, 0.8019], ["N", 0.708, 0.8342, 0.8013], ["O", 0.0455, 0.6154, 0.6818], ["O", 0.6392, 0.327, 0.6356], ["Ta", 0.612, 0.7728, 0.7673], ["O", 0.9118, 0.5892, 0.7389], ["Hf", 0.4083, 0.9602, 0.7638], ["O", 0.9722, 0.3165, 0.9096], ["Hf", 0.0014, 0.7456, 0.6616], ["O", 0.5841, 0.069, 0.7384], ["N", 0.9645, 0.4923, 0.9602], ["Hf", 0.453, 0.3324, 0.6547], ["O", 0.1769, 0.9086, 0.6835], ["O", 0.8673, 0.5156, 0.9082], ["N", 0.5141, 0.5124, 0.634], ["O", 0.8536, 0.1862, 0.9597], ["O", 0.6355, 0.8072, 0.6857], ["Hf", 0.9922, 0.6599, 0.9401], ["Hf", 0.6636, 0.6774, 0.6573], ["O", 0.2864, 0.6549, 0.6322], ["Hf", 0.8967, 0.9947, 0.8184], ["N", 0.4911, 0.9737, 0.6381], ["Hf", 0.8084, 0.3186, 0.9381], ["O", 0.8964, 0.1608, 0.7965], ["O", 0.2204, 0.8347, 0.7468], ["O", 0.9531, 0.4486, 0.8036], ["N", 0.3721, 0.2665, 0.7915], ["O", 0.6543, 0.3257, 0.9609], ["N", 0.9982, 0.8347, 0.9069], ["N", 0.8727, 0.3491, 0.8551], ["O", 0.6165, 0.3692, 0.7422], ["Hf", 0.336, 0.0022, 0.6523], ["O", 0.8569, 0.2974, 0.7411], ["Hf", 0.6635, 0.9794, 0.6598], ["Hf", 0.3411, 0.8396, 0.94], ["O", 0.0184, 0.0318, 0.634], ["O", 0.442, 0.1688, 0.6813], ["O", 0.6682, 0.1371, 0.6834]]}, "structure_after_r2scan": {"lattice_angstrom": [[9.567, 5.524, 0.0], [-9.567, 5.524, 0.0], [0.0, 0.0, 47.218]], "sites_fractional": [["Ga", 0.9935, 0.496, 0.5935], ["Ga", 0.164, 0.8313, 0.5923], ["Ga", 0.0013, 0.0026, 0.5953], ["Ga", 0.1648, 0.3378, 0.5939], ["Ga", 0.3304, 0.6669, 0.5946], ["Ga", 0.3316, 0.1653, 0.5909], ["Ga", 0.5011, 0.5035, 0.5946], ["Ga", 0.6679, 0.832, 0.5925], ["Ga", 0.5018, 0.9951, 0.5974], ["Ga", 0.6611, 0.3315, 0.5948], ["Ga", 0.8322, 0.6667, 0.5939], ["Ga", 0.8324, 0.163, 0.5959], ["N", 0.161, 0.6635, 0.5803], ["N", 0.335, 0.9973, 0.5808], ["N", 0.1662, 0.1702, 0.5806], ["N", 0.3331, 0.5014, 0.5808], ["N", 0.4992, 0.8311, 0.5809], ["N", 0.4988, 0.3341, 0.5802], ["N", 0.6681, 0.6667, 0.5797], ["N", 0.8347, 0.0001, 0.5806], ["N", 0.6648, 0.1651, 0.5821], ["N", 0.828, 0.4982, 0.5809], ["N", 0.9986, 0.8351, 0.5808], ["N", 0.9954, 0.3309, 0.5803], ["Ga", 0.1659, 0.6658, 0.5391], ["Ga", 0.3346, 0.9993, 0.5393], ["Ga", 0.1658, 0.1673, 0.5392], ["Ga", 0.3334, 0.5002, 0.5395], ["Ga", 0.4996, 0.8334, 0.5396], ["Ga", 0.5008, 0.3344, 0.5391], ["Ga", 0.6669, 0.6666, 0.5389], ["Ga", 0.8339, 0.0007, 0.5395], ["Ga", 0.6663, 0.1661, 0.5403], ["Ga", 0.8324, 0.4997, 0.5394], ["Ga", 0.9993, 0.8339, 0.5393], ["Ga", 0.9988, 0.3325, 0.5393], ["N", 0.0, 0.5, 0.5257], ["N", 0.1667, 0.8333, 0.5257], ["N", 0.0, 0.0, 0.5257], ["N", 0.1667, 0.3333, 0.5257], ["N", 0.3333, 0.6667, 0.5257], ["N", 0.3333, 0.1667, 0.5257], ["N", 0.5, 0.5, 0.5257], ["N", 0.6667, 0.8333, 0.5257], ["N", 0.5, 0.0, 0.5257], ["N", 0.6667, 0.3333, 0.5257], ["N", 0.8333, 0.6667, 0.5257], ["N", 0.8333, 0.1667, 0.5257], ["Ga", 0.0, 0.5, 0.4842], ["Ga", 0.1667, 0.8333, 0.4842], ["Ga", 0.0, 0.0, 0.4842], ["Ga", 0.1667, 0.3333, 0.4842], ["Ga", 0.3333, 0.6667, 0.4842], ["Ga", 0.3333, 0.1667, 0.4842], ["Ga", 0.5, 0.5, 0.4842], ["Ga", 0.6667, 0.8333, 0.4842], ["Ga", 0.5, 0.0, 0.4842], ["Ga", 0.6667, 0.3333, 0.4842], ["Ga", 0.8333, 0.6667, 0.4842], ["Ga", 0.8333, 0.1667, 0.4842], ["N", 0.1667, 0.6667, 0.4706], ["N", 0.3333, 1.0, 0.4706], ["N", 0.1667, 0.1667, 0.4706], ["N", 0.3333, 0.5, 0.4706], ["N", 0.5, 0.8333, 0.4706], ["N", 0.5, 0.3333, 0.4706], ["N", 0.6667, 0.6667, 0.4706], ["N", 0.8333, 1.0, 0.4706], ["N", 0.6667, 0.1667, 0.4706], ["N", 0.8333, 0.5, 0.4706], ["N", 0.0, 0.8333, 0.4706], ["N", 1.0, 0.3333, 0.4706], ["Ga", 0.1667, 0.6667, 0.4292], ["Ga", 0.3333, 1.0, 0.4292], ["Ga", 0.1667, 0.1667, 0.4292], ["Ga", 0.3333, 0.5, 0.4292], ["Ga", 0.5, 0.8333, 0.4292], ["Ga", 0.5, 0.3333, 0.4292], ["Ga", 0.6667, 0.6667, 0.4292], ["Ga", 0.8333, 1.0, 0.4292], ["Ga", 0.6667, 0.1667, 0.4292], ["Ga", 0.8333, 0.5, 0.4292], ["Ga", 0.0, 0.8333, 0.4292], ["Ga", 1.0, 0.3333, 0.4292], ["N", 0.0, 0.5, 0.4156], ["N", 0.1667, 0.8333, 0.4156], ["N", 0.0, 0.0, 0.4156], ["N", 0.1667, 0.3333, 0.4156], ["N", 0.3333, 0.6667, 0.4156], ["N", 0.3333, 0.1667, 0.4156], ["N", 0.5, 0.5, 0.4156], ["N", 0.6667, 0.8333, 0.4156], ["N", 0.5, 0.0, 0.4156], ["N", 0.6667, 0.3333, 0.4156], ["N", 0.8333, 0.6667, 0.4156], ["N", 0.8333, 0.1667, 0.4156], ["Ga", 0.0, 0.5, 0.3742], ["Ga", 0.1667, 0.8333, 0.3742], ["Ga", 0.0, 0.0, 0.3742], ["Ga", 0.1667, 0.3333, 0.3742], ["Ga", 0.3333, 0.6667, 0.3742], ["Ga", 0.3333, 0.1667, 0.3742], ["Ga", 0.5, 0.5, 0.3742], ["Ga", 0.6667, 0.8333, 0.3742], ["Ga", 0.5, 0.0, 0.3742], ["Ga", 0.6667, 0.3333, 0.3742], ["Ga", 0.8333, 0.6667, 0.3742], ["Ga", 0.8333, 0.1667, 0.3742], ["N", 0.1667, 0.6667, 0.3606], ["N", 0.3333, 1.0, 0.3606], ["N", 0.1667, 0.1667, 0.3606], ["N", 0.3333, 0.5, 0.3606], ["N", 0.5, 0.8333, 0.3606], ["N", 0.5, 0.3333, 0.3606], ["N", 0.6667, 0.6667, 0.3606], ["N", 0.8333, 1.0, 0.3606], ["N", 0.6667, 0.1667, 0.3606], ["N", 0.8333, 0.5, 0.3606], ["N", 0.0, 0.8333, 0.3606], ["N", 1.0, 0.3333, 0.3606], ["H", 0.3333, 1.0, 0.339], ["H", 0.1667, 0.1667, 0.339], ["H", 0.3333, 0.5, 0.339], ["H", 0.5, 0.8333, 0.339], ["H", 0.6667, 0.6667, 0.339], ["H", 0.6667, 0.1667, 0.339], ["H", 0.8333, 0.5, 0.339], ["H", 0.0, 0.8333, 0.339], ["H", 1.0, 0.3333, 0.339], ["Ga", 0.0009, 0.4986, 0.9992], ["Ga", 0.1687, 0.832, 0.0], ["Ga", 0.0008, 0.0005, 0.9987], ["Ga", 0.1705, 0.3355, 0.0], ["Ga", 0.3346, 0.6675, 0.9994], ["Ga", 0.3301, 0.1624, 0.0021], ["Ga", 0.5018, 0.5054, 0.0007], ["Ga", 0.6665, 0.8351, 0.9998], ["Ga", 0.502, 0.9998, 0.9994], ["Ga", 0.6703, 0.3349, 0.0016], ["Ga", 0.8348, 0.6697, 0.0002], ["Ga", 0.8388, 0.1682, 0.9999], ["N", 0.1668, 0.6654, 0.0136], ["N", 0.335, 0.999, 0.0139], ["N", 0.1663, 0.1662, 0.0139], ["N", 0.3347, 0.5022, 0.0136], ["N", 0.5014, 0.8342, 0.0137], ["N", 0.5001, 0.3324, 0.0131], ["N", 0.6693, 0.6693, 0.0137], ["N", 0.8356, 0.0015, 0.0133], ["N", 0.6703, 0.1672, 0.0128], ["N", 0.8335, 0.5025, 0.0138], ["N", 0.0029, 0.8355, 0.0134], ["N", 0.0029, 0.3341, 0.0137], ["Ga", 0.1666, 0.6664, 0.0547], ["Ga", 0.3334, 0.9992, 0.0551], ["Ga", 0.1657, 0.1664, 0.055], ["Ga", 0.333, 0.5005, 0.0548], ["Ga", 0.5001, 0.8332, 0.0547], ["Ga", 0.5, 0.3334, 0.055], ["Ga", 0.6674, 0.6674, 0.0549], ["Ga", 0.8339, 0.0003, 0.0546], ["Ga", 0.6671, 0.166, 0.0547], ["Ga", 0.834, 0.5011, 0.055], ["Ga", 0.0007, 0.8341, 0.0547], ["Ga", 0.0004, 0.3337, 0.0548], ["N", 0.0, 0.5, 0.0686], ["N", 0.1667, 0.8333, 0.0686], ["N", 0.0, 0.0, 0.0686], ["N", 0.1667, 0.3333, 0.0686], ["N", 0.3333, 0.6667, 0.0686], ["N", 0.3333, 0.1667, 0.0686], ["N", 0.5, 0.5, 0.0686], ["N", 0.6667, 0.8333, 0.0686], ["N", 0.5, 0.0, 0.0686], ["N", 0.6667, 0.3333, 0.0686], ["N", 0.8333, 0.6667, 0.0686], ["N", 0.8333, 0.1667, 0.0686], ["Ga", 0.0, 0.5, 0.11], ["Ga", 0.1667, 0.8333, 0.11], ["Ga", 0.0, 0.0, 0.11], ["Ga", 0.1667, 0.3333, 0.11], ["Ga", 0.3333, 0.6667, 0.11], ["Ga", 0.3333, 0.1667, 0.11], ["Ga", 0.5, 0.5, 0.11], ["Ga", 0.6667, 0.8333, 0.11], ["Ga", 0.5, 0.0, 0.11], ["Ga", 0.6667, 0.3333, 0.11], ["Ga", 0.8333, 0.6667, 0.11], ["Ga", 0.8333, 0.1667, 0.11], ["N", 0.1667, 0.6667, 0.1236], ["N", 0.3333, 1.0, 0.1236], ["N", 0.1667, 0.1667, 0.1236], ["N", 0.3333, 0.5, 0.1236], ["N", 0.5, 0.8333, 0.1236], ["N", 0.5, 0.3333, 0.1236], ["N", 0.6667, 0.6667, 0.1236], ["N", 0.8333, 1.0, 0.1236], ["N", 0.6667, 0.1667, 0.1236], ["N", 0.8333, 0.5, 0.1236], ["N", 0.0, 0.8333, 0.1236], ["N", 1.0, 0.3333, 0.1236], ["Ga", 0.1667, 0.6667, 0.165], ["Ga", 0.3333, 1.0, 0.165], ["Ga", 0.1667, 0.1667, 0.165], ["Ga", 0.3333, 0.5, 0.165], ["Ga", 0.5, 0.8333, 0.165], ["Ga", 0.5, 0.3333, 0.165], ["Ga", 0.6667, 0.6667, 0.165], ["Ga", 0.8333, 1.0, 0.165], ["Ga", 0.6667, 0.1667, 0.165], ["Ga", 0.8333, 0.5, 0.165], ["Ga", 0.0, 0.8333, 0.165], ["Ga", 1.0, 0.3333, 0.165], ["N", 0.0, 0.5, 0.1786], ["N", 0.1667, 0.8333, 0.1786], ["N", 0.0, 0.0, 0.1786], ["N", 0.1667, 0.3333, 0.1786], ["N", 0.3333, 0.6667, 0.1786], ["N", 0.3333, 0.1667, 0.1786], ["N", 0.5, 0.5, 0.1786], ["N", 0.6667, 0.8333, 0.1786], ["N", 0.5, 0.0, 0.1786], ["N", 0.6667, 0.3333, 0.1786], ["N", 0.8333, 0.6667, 0.1786], ["N", 0.8333, 0.1667, 0.1786], ["Ga", 0.0, 0.5, 0.22], ["Ga", 0.1667, 0.8333, 0.22], ["Ga", 0.0, 0.0, 0.22], ["Ga", 0.1667, 0.3333, 0.22], ["Ga", 0.3333, 0.6667, 0.22], ["Ga", 0.3333, 0.1667, 0.22], ["Ga", 0.5, 0.5, 0.22], ["Ga", 0.6667, 0.8333, 0.22], ["Ga", 0.5, 0.0, 0.22], ["Ga", 0.6667, 0.3333, 0.22], ["Ga", 0.8333, 0.6667, 0.22], ["Ga", 0.8333, 0.1667, 0.22], ["N", 0.1667, 0.6667, 0.2336], ["N", 0.3333, 1.0, 0.2336], ["N", 0.1667, 0.1667, 0.2336], ["N", 0.3333, 0.5, 0.2336], ["N", 0.5, 0.8333, 0.2336], ["N", 0.5, 0.3333, 0.2336], ["N", 0.6667, 0.6667, 0.2336], ["N", 0.8333, 1.0, 0.2336], ["N", 0.6667, 0.1667, 0.2336], ["N", 0.8333, 0.5, 0.2336], ["N", 0.0, 0.8333, 0.2336], ["N", 1.0, 0.3333, 0.2336], ["H", 0.3333, 1.0, 0.2552], ["H", 0.1667, 0.1667, 0.2552], ["H", 0.3333, 0.5, 0.2552], ["H", 0.5, 0.8333, 0.2552], ["H", 0.6667, 0.6667, 0.2552], ["H", 0.6667, 0.1667, 0.2552], ["H", 0.8333, 0.5, 0.2552], ["H", 0.0, 0.8333, 0.2552], ["H", 1.0, 0.3333, 0.2552], ["Hf", 0.1518, 0.5181, 0.6565], ["Ta", 0.3387, 0.4209, 0.7018], ["O", 0.7574, 0.9506, 0.747], ["O", 0.525, 0.4802, 0.6889], ["Hf", 0.8128, 0.8344, 0.9363], ["O", 0.2721, 0.5388, 0.6915], ["Ta", 0.3581, 0.3995, 0.7796], ["Hf", 0.8149, 0.145, 0.8792], ["Hf", 0.194, 0.9515, 0.7248], ["O", 0.7117, 0.6822, 0.9079], ["O", 0.3357, 0.6854, 0.9611], ["O", 0.8857, 0.0448, 0.6862], ["O", 0.1396, 0.3527, 0.6328], ["O", 0.7173, 0.702, 0.7398], ["O", 0.6111, 0.0619, 0.7931], ["O", 0.3274, 0.1584, 0.9612], ["Hf", 0.8017, 0.3035, 0.656], ["O", 0.5181, 0.5955, 0.8421], ["O", 0.7346, 0.522, 0.8521], ["O", 0.4876, 0.9906, 0.9608], ["O", 0.8688, 0.0163, 0.9065], ["O", 0.8401, 0.6778, 0.6339], ["O", 0.3451, 0.1602, 0.6305], ["N", 0.2471, 0.2693, 0.678], ["Ta", 0.8851, 0.4976, 0.833], ["O", 0.7916, 0.565, 0.7997], ["Hf", 0.3795, 0.16, 0.8803], ["O", 0.4975, 0.1503, 0.8504], ["Hf", 0.2673, 0.0963, 0.8175], ["O", 0.4719, 0.7978, 0.7658], ["N", 0.8607, 0.8211, 0.851], ["O", 0.5447, 0.5684, 0.7802], ["O", 0.1593, 0.1389, 0.9088], ["Hf", 0.5129, 0.0006, 0.8327], ["Hf", 0.7689, 0.1253, 0.7641], ["O", 0.1748, 0.4566, 0.863], ["Hf", 0.0257, 0.3211, 0.824], ["O", 0.6783, 0.0164, 0.852], ["Hf", 0.586, 0.209, 0.7143], ["N", 0.1911, 0.9977, 0.8587], ["O", 0.1666, 0.3197, 0.9614], ["Hf", 0.7017, 0.6589, 0.8255], ["N", 0.8292, 0.149, 0.6365], ["Hf", 0.7483, 0.5482, 0.7571], ["N", 0.2335, 0.4016, 0.8089], ["O", 0.3197, 0.9821, 0.9075], ["O", 0.3474, 0.9788, 0.8026], ["Hf", 0.1661, 0.9965, 0.9372], ["O", 0.6809, 0.837, 0.9614], ["O", 0.2953, 0.3693, 0.7409], ["Hf", 0.4923, 0.3327, 0.9461], ["Hf", 0.031, 0.1751, 0.6585], ["Hf", 0.9396, 0.4545, 0.7137], ["N", 0.983, 0.1377, 0.8516], ["Hf", 0.8365, 0.8857, 0.712], ["O", 0.6799, 0.8286, 0.6319], ["Hf", 0.0267, 0.188, 0.9371], ["O", 0.1623, 0.8436, 0.632], ["O", 0.9672, 0.4792, 0.6331], ["N", 0.0043, 0.0046, 0.9577], ["O", 0.02, 0.9526, 0.7304], ["O", 0.7029, 0.1866, 0.9057], ["Hf", 0.8418, 0.6677, 0.8833], ["N", 0.0242, 0.6398, 0.8565], ["Hf", 0.0431, 0.4923, 0.8859], ["Hf", 0.3315, 0.4408, 0.847], ["O", 0.3586, 0.8439, 0.8543], ["O", 0.5052, 0.4947, 0.9622], ["Hf", 0.0177, 0.9996, 0.8774], ["O", 0.3296, 0.2646, 0.8513], ["O", 0.3856, 0.0939, 0.7367], ["O", 0.7647, 0.3894, 0.6932], ["O", 0.9836, 0.3448, 0.6804], ["O", 0.861, 0.7545, 0.6847], ["Hf", 0.1967, 0.8264, 0.8742], ["O", 0.1715, 0.6824, 0.908], ["N", 0.1764, 0.8338, 0.9588], ["O", 0.4768, 0.3217, 0.9057], ["O", 0.857, 0.6955, 0.9602], ["O", 0.0785, 0.0179, 0.8024], ["N", 0.7222, 0.8288, 0.8009], ["O", 0.0539, 0.6125, 0.6819], ["O", 0.6485, 0.3273, 0.6354], ["Ta", 0.6256, 0.7708, 0.767], ["O", 0.9185, 0.5877, 0.7385], ["Hf", 0.4204, 0.9569, 0.7642], ["O", 0.9803, 0.3142, 0.9097], ["Hf", 0.0093, 0.7424, 0.6617], ["O", 0.596, 0.0663, 0.7389], ["N", 0.9694, 0.4892, 0.9602], ["Hf", 0.4677, 0.3332, 0.6548], ["O", 0.1861, 0.903, 0.6841], ["O", 0.8788, 0.5124, 0.9083], ["N", 0.522, 0.5121, 0.634], ["O", 0.8583, 0.1849, 0.9595], ["O", 0.6461, 0.8074, 0.6857], ["Hf", 0.9996, 0.6576, 0.9402], ["Hf", 0.6724, 0.6786, 0.657], ["O", 0.2919, 0.6543, 0.6322], ["Hf", 0.905, 0.9906, 0.8188], ["N", 0.4983, 0.9763, 0.6382], ["Hf", 0.8145, 0.3176, 0.9374], ["O", 0.9091, 0.1596, 0.7966], ["O", 0.2317, 0.8298, 0.7476], ["O", 0.9739, 0.4512, 0.804], ["N", 0.3896, 0.2643, 0.7919], ["O", 0.6591, 0.3235, 0.9605], ["N", 0.0087, 0.8329, 0.9071], ["N", 0.8878, 0.3479, 0.8554], ["O", 0.6277, 0.3647, 0.7423], ["Hf", 0.3422, 0.0026, 0.6526], ["O", 0.8688, 0.2957, 0.7413], ["Hf", 0.6697, 0.978, 0.6597], ["Hf", 0.3474, 0.8363, 0.9397], ["O", 0.0248, 0.0324, 0.6338], ["O", 0.4526, 0.1669, 0.6812], ["O", 0.6762, 0.133, 0.6837]]}, "definitions": "The barrier for holes is the channel's valence edge less the insulator's, and that for electrons is the insulator's conduction edge less the channel's. By our own rule, the glass's valence edge passes over one filled level for every 20 anions, which in oxides usually puts it 0.2 to 0.7 eV under the highest, and with nitrogen can put it further. Its conduction edge passes over up to as many empty levels that are spread over fewer than ten atoms.", "run_times": ["r²SCAN and HSE06 on the channel's crystal (4 atoms): 11 s on 16 vCPUs (Intel Xeon).", "melt, quench and vibrations of the glass with PET-MAD, 6 runs (100 atoms): 793 to 1,960 s each on 4 vCPUs (AMD EPYC, Intel Xeon).", "r²SCAN relaxation of the glass in the DFT code, 6 runs (100 atoms): 188 to 767 s each on 16 vCPUs (AMD EPYC).", "levels of the glass in the DFT code, once with HSE06 and twice with dielectric-dependent PBE0, 6 runs (100 atoms): 461 to 611 s each on 16 vCPUs (AMD EPYC, Intel Xeon).", "melt and quench of the insulator on the channel with PET-MAD, 10 runs (285 atoms): 1,382 to 2,655 s each on 16 vCPUs (AMD EPYC).", "r²SCAN relaxation of the stack in the DFT code, 10 runs (375 atoms): 460 to 937 s each on 16 vCPUs (AMD EPYC, Intel Xeon)."]}